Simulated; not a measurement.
{"material": "amorphous SiO₂/largely crystalline HfO₂ with an oxide layer of 75% Y and 25% Ge", "family": "dipole layers between amorphous silica and largely crystalline hafnia", "design": {"dopant": "Y", "codopant": "Ge", "share": 25}, "added_cations_1e14_per_cm2": {"Ge": 1.81, "Y": 5.44}, "method": "Learned potentials made this structure. NEP89 quenched the two films, and PET-MAD relaxed them, and then, with every mass set to 25 u, melted the middle of the stack at 5000 K, held it at 3200 K for 4.5 ps, cooled it to 1400 K in 9 ps and then to 100 K, and relaxed it. r²SCAN at 500 eV (PAW, Γ point, dipole correction) then relaxed it for up to 12 steps, towards 0.12 eV/Å. Atoms tagged 0 stayed where the potentials put them, and those tagged 2 moved as one body. The undoped stacks' and crystalline oxides' values were calculated beforehand in the DFT code, with the same PAW files. A threshold shift is the vacuum step of a blank, which is the same stack with a layer of HfO₂, less this stack's.", "check_against_measurements": "This method missed its check: for six elements, differences between mean shifts were 0.32 V off, where 0.25 was allowed and predicting no change gives 0.44. That supports a large change's direction, and not its size. The other quantities are unchecked. No measured shift was compared for Ge. Measured with Y alone, in other stacks: −0.14 V for 0.1 nm of its oxide, and −0.22 V for 0.7 nm (Zheng et al., IEEE Transactions on Electron Devices, 2022).", "limits": "There is no silicon channel, gate metal or fixed charge, and the layer was put at the interface by hand. The potentials have no explicit long-range electrostatics. PET-MAD's energies favour large dipoles more than r²SCAN's do, so it probably exaggerates differences between layers. The slab's free faces can set its gap. The melt's height is fixed by an assumed volume for each oxide, which the added thickness mostly repeats.", "note": "This is one small glass. Its step scatters from glass to glass by 0.6 to 1.2 V, depending on the layer, so only the mean of many is a prediction. A state's shares are as the DFT code divides it among the atoms, and another division would give other shares.", "zero_of_the_shifts": "The blank only adds HfO₂ to HfO₂, which should shift nothing, yet its vacuum step lies 0.26 ± 0.05 V from that of the stack with no layer, for an unknown cause. So the zero of these shifts is unsure by about that much, and those from the blank were mostly more negative than the measured ones.", "threshold_shift_of_all_cells_V": {"mean": -0.322, "standard_error": 0.075, "cells": 128, "mean_from_the_stack_with_no_layer": -0.057}, "r2SCAN": {"vacuum_step_hafnia_less_silica_eV": -0.603, "slab_gap_eV": 4.106, "highest_filled_state_shares": {"O": 0.96, "Si": 0.0, "Hf": 0.04, "Y": 0.0, "Ge": 0.0}, "lowest_empty_state_shares": {"O": 0.54, "Si": 0.01, "Hf": 0.27, "Y": 0.14, "Ge": 0.03}, "threshold_shift_V": -0.792, "largest_force_left_eV_per_angstrom": 0.085, "dopants": {"Ge": {"effective_coordination_number": 4.36, "oxygen_bond_angstrom": 1.784, "share_of_its_oxygens_on_Si": 0.22, "share_of_its_oxygens_on_Hf": 0.56}, "Y": {"effective_coordination_number": 5.25, "oxygen_bond_angstrom": 2.266, "share_of_its_oxygens_on_Si": 0.15, "share_of_its_oxygens_on_Hf": 0.88}}, "Si_O_Si_bridges": 44, "oxygens_on_one_Si": 8, "O_O_bonds": 0}, "structure_from_the_learned_potentials": {"cell_angstrom": [10.5, 10.5, 29.0], "elements": "O O Si O Si O O O O O Si Si O O O O O O O Si O O Si O O O O O Si O O O O Si O Si O Si O O Si O O O Si O O O Si O Si Si Si Si Si O O O O O O O O O Si Si Si Si O Si O Si O O O Hf O O O O O O O Hf Hf O O O O O Hf Hf O O O O O O Hf Hf O O Hf O Hf O O Hf Hf O Hf Hf O O Hf O Hf O O Hf O O O O O O Hf O Hf O O Hf O O O Hf O Hf Hf O O Hf Hf O O O Y Y Ge O O O O Y O Ge O O O Y Y O O O Y", "tags": "111011001000011111000100110010101011101010011011010000000011000001111111212212121112222111212211112111111221122112221222212122221122111211222112111111111111111111111", "positions_angstrom": [[1.762, 3.901, 12.07], [10.267, 4.692, 9.402], [1.223, 0.652, 9.058], [2.556, 7.418, 8.525], [0.497, 4.607, 12.83], [7.879, 1.721, 13.046], [2.048, 0.667, 7.698], [3.734, 3.728, 5.765], [1.316, 9.63, 9.634], [0.396, 8.59, 7.481], [4.088, 7.032, 8.175], [5.14, 9.681, 6.646], [4.251, 5.845, 7.087], [3.868, 3.029, 10.904], [4.351, 0.339, 10.56], [7.492, 4.312, 12.264], [0.248, 7.282, 9.727], [0.106, 5.852, 11.877], [7.866, 5.01, 7.376], [4.957, 4.532, 6.449], [5.914, 10.472, 7.847], [8.152, 0.006, 9.252], [1.022, 4.642, 8.338], [4.654, 8.32, 7.385], [6.913, 3.203, 15.141], [6.204, 8.978, 9.955], [7.579, 8.41, 7.676], [7.849, 2.363, 8.115], [9.164, 2.201, 12.208], [9.134, 9.117, 5.604], [9.82, 3.525, 12.874], [1.551, 3.405, 7.426], [6.917, 4.322, 9.713], [1.189, 8.236, 8.829], [5.832, 9.735, 12.459], [10.015, 6.015, 10.371], [4.158, 8.19, 11.303], [7.139, 3.821, 8.195], [3.569, 5.616, 11.547], [9.204, 5.132, 5.233], [2.843, 4.305, 10.914], [6.347, 9.361, 5.57], [3.873, 10.435, 5.973], [2.263, 4.742, 9.451], [5.131, 9.499, 11.055], [7.524, 7.031, 5.489], [6.068, 6.223, 11.655], [10.281, 1.292, 8.734], [2.306, 0.413, 6.114], [1.976, 1.568, 10.136], [7.704, 5.474, 5.827], [7.001, 9.549, 8.671], [0.225, 5.644, 5.62], [2.143, 3.384, 5.885], [7.676, 8.526, 6.051], [5.615, 3.677, 7.666], [6.231, 4.824, 5.42], [2.024, 1.841, 5.381], [4.903, 6.52, 9.434], [8.756, 2.218, 10.642], [0.423, 7.21, 5.164], [0.58, 5.734, 7.214], [1.295, 9.807, 5.449], [1.266, 4.502, 5.056], [0.193, 8.676, 5.889], [4.651, 6.682, 11.01], [7.259, 5.219, 10.997], [8.748, 1.502, 9.194], [8.435, 6.246, 10.534], [7.424, 1.732, 14.603], [6.228, 0.69, 14.814], [3.311, 1.49, 11.047], [9.372, 6.801, 22.11], [6.58, 4.849, 17.855], [7.622, 9.553, 23.883], [5.875, 8.264, 23.504], [6.612, 1.76, 17.389], [2.376, 4.281, 21.92], [4.769, 4.956, 15.371], [4.126, 1.871, 23.942], [9.894, 7.532, 16.171], [9.397, 0.107, 17.8], [1.346, 5.573, 16.987], [9.378, 3.022, 23.508], [0.624, 0.437, 22.409], [5.88, 4.272, 21.923], [0.628, 1.871, 23.937], [7.73, 5.257, 20.258], [3.453, 0.884, 17.9], [8.094, 8.061, 19.757], [9.373, 8.265, 23.502], [9.849, 4.216, 19.786], [4.119, 9.555, 23.878], [7.623, 7.113, 23.93], [4.181, 0.541, 20.369], [4.078, 2.36, 15.805], [3.984, 5.367, 20.272], [9.445, 5.418, 18.126], [7.624, 5.682, 22.403], [7.808, 6.464, 18.532], [7.407, 0.007, 20.125], [2.91, 7.133, 18.23], [5.757, 4.627, 19.774], [3.634, 4.297, 17.661], [6.09, 9.302, 14.319], [4.121, 7.115, 23.929], [4.124, 4.31, 23.875], [6.268, 8.712, 20.086], [1.079, 7.711, 17.547], [0.62, 9.556, 23.874], [4.122, 5.684, 22.403], [8.614, 1.92, 17.45], [1.219, 3.398, 19.2], [7.628, 1.869, 23.944], [4.124, 0.437, 22.416], [0.626, 4.312, 23.871], [10.084, 5.102, 16.098], [5.878, 9.523, 21.925], [2.375, 6.803, 22.106], [5.878, 3.019, 23.51], [2.377, 1.551, 22.121], [0.504, 0.418, 20.276], [5.874, 6.797, 22.113], [5.464, 9.354, 18.404], [2.371, 9.527, 21.92], [9.376, 4.276, 21.92], [2.377, 3.023, 23.506], [5.877, 1.548, 22.128], [5.244, 0.88, 18.732], [5.199, 2.869, 19.176], [9.375, 1.552, 22.124], [7.626, 0.434, 22.417], [0.74, 5.673, 20.233], [8.729, 1.202, 15.432], [8.855, 2.613, 19.266], [2.373, 8.267, 23.499], [5.822, 6.883, 19.205], [5.424, 3.454, 16.745], [0.623, 5.686, 22.398], [7.628, 4.309, 23.878], [9.368, 9.526, 21.923], [9.441, 9.783, 19.691], [2.404, 5.177, 19.007], [0.624, 7.116, 23.925], [0.058, 8.302, 19.043], [1.263, 10.258, 14.338], [2.703, 4.085, 15.558], [3.072, 0.36, 15.779], [1.316, 1.229, 13.4], [7.199, 7.56, 16.952], [8.421, 5.709, 15.047], [9.809, 3.287, 16.586], [4.506, 9.105, 15.558], [6.484, 5.11, 13.969], [8.193, 9.053, 14.735], [8.095, 7.42, 15.419], [1.655, 2.296, 14.733], [1.526, 9.413, 16.757], [0.84, 5.032, 14.362], [4.853, 7.558, 17.188], [10.055, 9.909, 15.663], [2.876, 1.108, 12.56], [10.411, 1.136, 12.356], [6.455, 7.27, 14.481], [2.238, 1.485, 19.662]]}, "structure_after_r2SCAN": {"cell_angstrom": [10.5, 10.5, 29.0], "elements": "O O Si O Si O O O O O Si Si O O O O O O O Si O O Si O O O O O Si O O O O Si O Si O Si O O Si O O O Si O O O Si O Si Si Si Si Si O O O O O O O O O Si Si Si Si O Si O Si O O O Hf O O O O O O O Hf Hf O O O O O Hf Hf O O O O O O Hf Hf O O Hf O Hf O O Hf Hf O Hf Hf O O Hf O Hf O O Hf O O O O O O Hf O Hf O O Hf O O O Hf O Hf Hf O O Hf Hf O O O Y Y Ge O O O O Y O Ge O O O Y Y O O O Y", "tags": "111011001000011111000100110010101011101010011011010000000011000001111111212212121112222111212211112111111221122112221222212122221122111211222112111111111111111111111", "positions_angstrom": [[1.833, 3.843, 12.024], [10.288, 4.676, 9.418], [1.235, 0.652, 9.064], [2.556, 7.418, 8.525], [0.619, 4.576, 12.833], [8.054, 1.662, 13.11], [2.048, 0.667, 7.698], [3.734, 3.728, 5.765], [1.304, 9.629, 9.633], [0.396, 8.59, 7.481], [4.088, 7.032, 8.175], [5.14, 9.681, 6.646], [4.251, 5.845, 7.087], [3.931, 3.011, 10.816], [4.422, 0.309, 10.559], [7.51, 4.252, 12.25], [0.266, 7.269, 9.73], [0.221, 5.833, 11.888], [7.866, 5.01, 7.376], [4.957, 4.532, 6.449], [5.914, 10.472, 7.847], [8.162, 0.011, 9.228], [1.022, 4.642, 8.338], [4.654, 8.32, 7.385], [7.145, 3.111, 15.218], [6.247, 8.971, 9.974], [7.579, 8.41, 7.676], [7.849, 2.363, 8.115], [9.297, 2.17, 12.23], [9.134, 9.117, 5.604], [9.895, 3.538, 12.869], [1.551, 3.405, 7.426], [6.944, 4.328, 9.709], [1.189, 8.236, 8.829], [5.88, 9.676, 12.512], [10.07, 5.996, 10.405], [4.197, 8.169, 11.319], [7.139, 3.821, 8.195], [3.612, 5.588, 11.508], [9.204, 5.132, 5.233], [2.896, 4.278, 10.866], [6.347, 9.361, 5.57], [3.873, 10.435, 5.973], [2.284, 4.746, 9.426], [5.182, 9.472, 11.095], [7.524, 7.031, 5.489], [6.117, 6.22, 11.633], [10.299, 1.303, 8.733], [2.306, 0.413, 6.114], [2.028, 1.539, 10.132], [7.704, 5.474, 5.827], [7.001, 9.549, 8.671], [0.225, 5.644, 5.62], [2.143, 3.384, 5.885], [7.676, 8.526, 6.051], [5.615, 3.677, 7.666], [6.231, 4.824, 5.42], [2.024, 1.841, 5.381], [4.924, 6.532, 9.422], [8.825, 2.169, 10.674], [0.423, 7.21, 5.164], [0.58, 5.734, 7.214], [1.295, 9.807, 5.449], [1.266, 4.502, 5.056], [0.193, 8.676, 5.889], [4.696, 6.665, 11.006], [7.292, 5.198, 11.01], [8.763, 1.503, 9.2], [8.494, 6.215, 10.601], [7.652, 1.64, 14.681], [6.464, 0.582, 14.883], [3.384, 1.475, 11.015], [9.726, 6.695, 22.188], [6.863, 4.765, 17.933], [7.977, 9.448, 23.961], [6.229, 8.159, 23.582], [6.896, 1.689, 17.476], [2.731, 4.175, 21.998], [4.994, 4.845, 15.399], [4.48, 1.765, 24.02], [10.107, 7.452, 16.236], [9.699, 0.039, 17.866], [1.614, 5.517, 16.976], [9.733, 2.916, 23.586], [0.978, 0.331, 22.487], [6.234, 4.167, 22.001], [0.982, 1.765, 24.015], [8.066, 5.171, 20.313], [3.627, 0.726, 17.98], [8.426, 7.991, 19.764], [9.727, 8.16, 23.58], [10.148, 4.166, 19.846], [4.474, 9.449, 23.956], [7.978, 7.007, 24.008], [4.547, 0.481, 20.43], [4.296, 2.265, 15.976], [4.318, 5.27, 20.342], [9.742, 5.358, 18.179], [7.978, 5.576, 22.482], [8.093, 6.385, 18.58], [7.8, -0.086, 20.247], [3.168, 7.069, 18.316], [6.08, 4.516, 19.854], [3.914, 4.311, 17.7], [6.283, 9.209, 14.351], [4.476, 7.009, 24.008], [4.478, 4.204, 23.953], [6.622, 8.671, 20.145], [1.348, 7.617, 17.581], [0.974, 9.45, 23.952], [4.477, 5.578, 22.482], [8.898, 1.842, 17.519], [1.533, 3.352, 19.25], [7.982, 1.763, 24.022], [4.479, 0.331, 22.494], [0.98, 4.206, 23.949], [10.333, 5.03, 16.132], [6.232, 9.418, 22.003], [2.729, 6.698, 22.184], [6.233, 2.913, 23.588], [2.731, 1.445, 22.199], [0.851, 0.35, 20.355], [6.228, 6.691, 22.191], [5.8, 9.296, 18.457], [2.726, 9.421, 21.998], [9.731, 4.17, 21.998], [2.731, 2.917, 23.584], [6.232, 1.442, 22.206], [5.451, 0.79, 18.713], [5.408, 2.814, 19.161], [9.729, 1.446, 22.202], [7.98, 0.328, 22.495], [1.06, 5.597, 20.31], [8.969, 1.119, 15.49], [9.184, 2.547, 19.324], [2.727, 8.161, 23.577], [6.131, 6.823, 19.294], [5.674, 3.397, 16.836], [0.978, 5.58, 22.476], [7.983, 4.204, 23.956], [9.722, 9.421, 22.001], [9.794, 9.706, 19.766], [2.724, 5.131, 19.1], [0.979, 7.01, 24.004], [0.404, 8.234, 19.109], [1.447, 10.211, 14.36], [2.95, 4.016, 15.632], [3.267, 0.275, 15.823], [1.482, 1.192, 13.442], [7.429, 7.446, 16.991], [8.661, 5.629, 15.091], [10.067, 3.216, 16.626], [4.744, 9.022, 15.631], [6.717, 5.017, 14.058], [8.41, 8.972, 14.773], [8.314, 7.339, 15.453], [1.902, 2.234, 14.772], [1.774, 9.292, 16.741], [1.026, 4.957, 14.358], [5.107, 7.503, 17.302], [10.273, 9.802, 15.714], [2.999, 1.115, 12.539], [10.58, 1.154, 12.385], [6.683, 7.188, 14.506], [2.557, 1.465, 19.775]]}, "run_times": ["melt and quench of 2 cells with the learned potential PET-MAD, 64 runs (165 atoms): 2,286 to 6,324 s each on 4 vCPUs (AMD EPYC, Intel Xeon).", "r²SCAN relaxation, 128 runs (165 atoms): 93 to 1,275 s each on 16 vCPUs (AMD EPYC, Intel Xeon).", "HSE06 single point, 4 runs (165 atoms): 415 to 929 s each on 16 vCPUs (AMD EPYC, Intel Xeon)."]}